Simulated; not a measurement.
{"formula": "C12H10CrO3S", "space_group": "P2_1", "property": "band gap", "method": {"name": "HSE06, without phonons or spin–orbit coupling, but for the values that name the coupling", "program": "dft", "known_error": "In our tests on crystals of molecules or rare-gas atoms, HSE06's gap was 2 to 4.6 eV narrower than our G₀W₀'s and 3.8 narrower than one measured band gap, though 0.3 above one edge of absorption."}, "notes": ["Coordinates of k are in the reciprocal axes of the conventional cell."], "values": {"band_gap_eV": 4.11, "gap_type": "indirect, but nearly direct", "valence_top_at": "Γ", "conduction_bottom_at": "zone-boundary point k = (0.5, 0, −0.5)", "least_direct_gap_eV": 4.12, "least_direct_gap_at": "zone-boundary point k = (0.5, 0, 0)", "band_gap_with_spin_orbit_eV": 4.11}, "structure": {"cell": {"a": 6.447, "b": 8.739, "c": 10.038, "beta": 92.66}, "sites": [["Cr", "2a", 0.0385, -0.0014, 0.2395], ["H", "2a", 0.08, 0.2644, 0.5131], ["H", "2a", 0.1888, 0.3504, 0.0991], ["H", "2a", 0.2247, 0.967, 0.5201], ["H", "2a", 0.3033, 0.7516, 0.3669], ["H", "2a", 0.3586, 0.0703, 0.0421], ["H", "2a", 0.3748, 0.8038, 0.1303], ["H", "2a", 0.3452, 0.3143, 0.5076], ["H", "2a", 0.4109, 0.8896, 0.7256], ["H", "2a", 0.4204, 0.8434, 0.8967], ["H", "2a", 0.4874, 0.5239, 0.1569], ["C", "2a", 0.0965, 0.5791, 0.9062], ["C", "2a", 0.1094, 0.3232, 0.7922], ["C", "2a", 0.1638, 0.5785, 0.6617], ["C", "2a", 0.2074, 0.2808, 0.4467], ["C", "2a", 0.2527, 0.1411, 0.3671], ["C", "2a", 0.26, 0.9895, 0.4174], ["C", "2a", 0.2804, 0.3357, 0.1924], ["C", "2a", 0.2903, 0.1704, 0.2328], ["C", "2a", 0.3057, 0.8687, 0.3314], ["C", "2a", 0.3369, 0.0482, 0.1467], ["C", "2a", 0.3465, 0.8982, 0.1964], ["C", "2a", 0.4972, 0.4027, 0.1811], ["O", "2a", 0.1848, 0.6321, 0.9987], ["O", "2a", 0.2077, 0.2144, 0.8152], ["O", "2a", 0.2841, 0.6383, 0.5966], ["S", "2a", 0.1359, 0.428, 0.324]], "relaxed_in": "r²SCAN+rVV10", "starting_structure": "a measured one from the Crystallography Open Database"}, "ground_state": {"method": "r²SCAN+rVV10", "program": "dft", "energy_above_hull_meV_per_atom": 277, "band_gap_eV": 3.26, "magnetic_order": "none"}, "notes_on_the_results": {"notes": ["Spin–orbit coupling doesn't change the gap in r²SCAN on this structure, and so is taken not to change HSE06's."]}, "run_times": {"this_property": ["HSE06 single point with band energies (54 atoms, 12 k-points, bands at 6 k-points): 27 s on 16 vCPUs (AMD EPYC).", "r²SCAN single point, 2 runs (54 atoms): 15 s (72 k-points) and 19 s (24 k-points) on 16 vCPUs.", "r²SCAN single point with band energies, 3 runs (54 atoms, 24 k-points): from 19 s (bands at 55 k-points) to 31 s (bands at 27 k-points) on 16 vCPUs, summing to 78 s.", "r²SCAN+SOC single point with band energies (54 atoms, 24 k-points, with a search for the band edges over many further k-points): 1.7 min on 16 vCPUs (AMD EPYC).", "Together these used 65 vCPU-minutes.", "Of these, the runs added for a study of the band edges with spin–orbit coupling (methods run: r²SCAN, r²SCAN+SOC) used 58 vCPU-minutes.", "A calculation may also rest on runs that weren't added for it."]}}